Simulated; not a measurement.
{"formula": "Mg2Rh3Sb2", "space_group": "R3m", "property": "optical response and colour of a metal", "method": {"name": "r²SCAN", "program": "dft", "known_error": "In our tests on 21 metals, its reflectance near 633 nm missed the measured one by 4 percentage points in the median, but by 19 to 28 in copper, TiN and AuAl₂, and in an earlier test by 38 in VN."}, "notes": ["The spectrum is that of independent particles, without local fields or spin–orbit coupling. The free electrons' damping isn't calculated, but taken as 0.1 eV. The transitions between bands are smeared by 0.1 eV, and their lifetimes, which would smooth peaks and dips, are left out.", "A reflectance is a flat surface's at normal incidence, and the colour is that of its mirror reflection in daylight. They and ε are means over polarisations. The film is free-standing and has that mean ε, and the sunlight is AM1.5G. The sphere is far smaller than the wavelength, and a value for a range is a mean over photon energy.", "The lowest plasmon is taken as the first energy at which ε₁ rises through zero with an ε₂ under 2, or under 5 if that zero is sharp. The strongest peak of energy loss can lie far higher. Over 8 eV ε₁ often grazes zero, so the plasmon can be many eV wide, and another zero could have counted. Its energy hasn't been tested against measurement."], "structure": {"cell": {"a": 4.418, "c": 21.515}, "sites": [["Mg", "3a", 0, 0, 0], ["Mg", "3a", 0, 0, 0.4872], ["Rh", "3a", 0, 0, 0.1246], ["Rh", "3a", 0, 0, 0.6145], ["Rh", "3a", 0, 0, 0.8711], ["Sb", "3a", 0, 0, 0.2481], ["Sb", "3a", 0, 0, 0.7419]], "relaxed_in": "r²SCAN", "starting_structure": "a guess, made by putting other elements into another crystal's structure, and relaxing or resizing it with learned potentials"}, "values": {"unscreened_plasma_energy_of_free_electrons_eV": 3.81, "least_unscreened_plasma_energy_over_polarisations_eV": 2.62, "polarisation_of_plasmon_and_onset": "across c", "lowest_plasmon_eV": 18.24, "interband_onset_eV": null, "reflectance_percent": {"450 nm": 36, "550 nm": 44, "633 nm": 54, "650 nm": 57}, "permittivity_at_633_nm": {"ε1": -4.2, "ε2": 13}, "interband_ε2": {"0.5 eV": 27, "0.75 eV": 33, "1 eV": 26, "1.25 eV": 24, "1.5 eV": 27, "2 eV": 12, "3 eV": 8.4, "5 eV": 7.2}, "plasmonic_quality_−ε1/ε2_at_633_nm": 0.32, "colour_CIELAB": {"L*": 73, "a*": 5, "b*": 11, "C*": 12}, "sunlight_absorbed_by_an_opaque_piece_percent": 47, "daylight_through_a_10_nm_film_percent": 39, "width_of_hyperbolic_range_eV": 0.0, "absorption_of_a_small_sphere_in_water_um2_per_um3": {"400 to 700 nm": 21, "700 to 1350 nm": 5.6}, "mean_interband_ε2_from_800_to_2500_nm": 29}, "ground_state": {"method": "r²SCAN", "program": "dft", "energy_above_hull_meV_per_atom": 0, "magnetic_order": "none"}, "notes_on_the_results": {"notes": ["The free electrons' plasma energy is 3.81 eV (4.3 across c and 2.6 along c). The plasmon is given for light polarised across c, where the crystal conducts best. That polarisation's ε₁ first rises through zero at 1.16 eV, but with an ε₂ of 22 that is too damped to count as a plasmon. The lowest zero that is sharp, or has little loss, is the plasmon at 18.24 eV.", "Up to 8 eV, the mean ε₂ of the transitions between bands has local peaks of 36 at 0.7 eV, 29 at 1.4 eV, 10 at 4.6 eV and 9.0 at 7.3 eV. For light polarised across c, the ε₂ of the transitions between bands is already over 1 at 0.3 eV, the lowest energy that is looked at, so no onset is given. A clear window, in which it stays under 1 just above the plasmon, is looked for only where the plasmon lies under 5 eV.", "The absorption of a small sphere of it in water has no strong, clear peak between 0.5 and 5 eV, but rises to 57 μm² per μm³ by 5 eV. The sphere's plasmon needs ε₁ near −3.5 and a small ε₂.", "From 0.41 eV to 1.16 eV, ε₁ is negative for one polarisation and positive for another, and that is the widest of several such stretches. But to count as hyperbolic it has to be larger in size than ε₂ in both, and no such range is 0.05 eV wide. Within that stretch it comes nearest at 0.72 eV, where ε is −15 + 39i across c and 14 + 37i along c."]}, "run_times": {"this_property": ["r²SCAN single point with independent-particle optics (7 atoms, 500 k-points, 52 empty bands, k·p interpolation between the k-points): 49 min on 4 vCPUs (AMD EPYC)."]}}